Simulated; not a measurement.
{"formula": "Cs2TeBr6", "space_group": "Fm-3m", "property": "dielectric response", "method": {"name": "r²SCAN perturbation theory for the field, and r²SCAN+rVV10 finite displacements for the vibrations, at 0 K", "program": "dft", "known_error": "In our tests against measurements, in r²SCAN, electronic permittivities of main-group and closed-shell compounds were typically 4% too high (65 crystals), and static ones under 20 were 4% off (85, mostly measured at room temperature)."}, "notes": ["The indices and the reflectance, at normal incidence, hold well below the gap and above the vibrations, and the polarisability is by Clausius and Mossotti's relation.", "Tensors have x along a and y in the plane of a and b, and a Born tensor is that of the atom at its site's listed position, with a row for each direction of the field.", "The listed frequencies are harmonic, at Γ and transverse, with each degenerate set given once. Stability away from Γ wasn't calculated.", "The values leave out spin–orbit coupling.", "The remaining notes are on the crystal's structure and ground state.", "The gap of a halide in r²SCAN+rVV10 is typically 25 to 35% too narrow, by our tests."], "structure": {"cell": {"a": 10.866}, "sites": [["Cs", "8c", 0.25, 0.25, 0.25], ["Te", "4a", 0, 0, 0], ["Br", "24e", 0.2499, 0, 0]], "relaxed_in": "r²SCAN+rVV10", "starting_structure": "a measured one from the Crystallography Open Database"}, "values": {"static_permittivity": 7.19, "electronic_permittivity": 3.96, "ionic_permittivity": 3.23, "refractive_index": 1.99, "principal_refractive_indices": [1.991, 1.991, 1.991], "birefringence": 0.0, "reflectance_below_the_gap": 0.11, "electronic_polarisability_Å3_per_formula_unit": 38.1, "static_permittivity_tensor": [[7.19, 0, 0], [0, 7.19, 0], [0, 0, 7.19]], "electronic_permittivity_tensor": [[3.96, 0, 0], [0, 3.96, 0], [0, 0, 3.96]], "born_charges_e": [{"site": "Cs", "mean": 1.31}, {"site": "Te", "mean": 4.39}, {"site": "Br", "mean": -1.17, "tensor": [[-2.45, 0, 0], [0, -0.53, 0], [0, 0, -0.53]]}], "infrared_active_frequencies_cm-1": [54, 88, 190], "permittivity_that_each_adds": [1.92, 0.02, 1.29], "other_optical_frequencies_cm-1": [35, 46, 67, 91, 148, 176], "highest_polar_longitudinal_frequency_cm-1": 220}, "ground_state": {"method": "r²SCAN+rVV10", "program": "dft", "energy_above_hull_meV_per_atom": 0, "magnetic_order": "none"}, "notes_on_the_results": {"notes": ["Of the 3.23 that the ions add to the mean permittivity, 1.92 comes from the vibration at 54 cm⁻¹ (kinetic energy 66% Cs, 23% Br and 11% Te) and 1.29 from that at 190 cm⁻¹ (65% Te and 35% Br). The polar vibrations' mean frequency, weighted by what each adds and taken over inverse squares, is 68 cm⁻¹.", "The lowest optical vibration's kinetic energy is 100% Br, and the highest one's 65% Te and 35% Br.", "The structure's symmetry forbids piezoelectricity."]}, "run_times": {"this_property": ["r²SCAN+rVV10 finite-difference Γ-point phonons with their ground state (9 atoms, 4×4×4 k-mesh): 26 s on 16 vCPUs (AMD EPYC).", "r²SCAN DFPT permittivity and Born charges with their ground state (9 atoms, 4×4×4 k-mesh, further k-points of its own for the field's response): 11 s on 16 vCPUs (AMD EPYC).", "Together these used 9.9 vCPU-minutes."]}}